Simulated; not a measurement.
{"material": "amorphous SiO₂/largely crystalline HfO₂ with an oxide layer of 50% Al and 50% Ta, at 10.9×10¹⁴ cations/cm²", "family": "thinner and thicker dipole layers between amorphous silica and largely crystalline hafnia", "design": {"dopant": "Ta", "codopant": "Al", "share": 50, "cations": 12}, "added_cations_1e14_per_cm2": {"Al": 5.44, "Ta": 5.44}, "method": "Learned potentials made this structure. NEP89 quenched the two films, and PET-MAD relaxed them, and then, with every mass set to 25 u, melted the middle of the stack at 5000 K, held it at 3200 K for 4.5 ps, cooled it to 1400 K in 9 ps and then to 100 K, and relaxed it. r²SCAN at 500 eV (PAW, Γ point, dipole correction) then relaxed it for up to 12 steps, towards 0.12 eV/Å. Atoms tagged 0 stayed where the potentials put them, and those tagged 2 moved as one body. The undoped stacks' and crystalline oxides' values were calculated beforehand in the DFT code, with the same PAW files. A threshold shift is the vacuum step of a blank, which is the same stack with a layer of HfO₂, less this stack's. The blank's layer has as many cations as this one. What HSE06 adds to the blank is taken from a blank with eight. No cell was tested for whether bonds still join the silica to the hafnia.", "check_against_measurements": "At this dose the method failed its check. With La, Al and Y, mean shifts from the blank were 0.37 V off, where predicting no shift gives 0.29, though the three came out in the measured order. From the stack with no layer, which wasn't the check's zero, they were 0.20 V off. The measured values were interpolated or scaled from other doses, and the other elements and quantities are unchecked at this one. Measured with Al alone, in other stacks: +40 mV for each 10¹⁴/cm² (Suarez-Segovia et al., IEEE Electron Device Letters), and +0.12 V for 0.56 nm of its oxide (Zheng et al., IEEE Transactions on Electron Devices, 2022). Measured with Ta alone, in other stacks: about +0.1 V from a cap of unknown dose (Sato et al., VLSI Symposium 2008).", "limits": "There is no silicon channel, gate metal or fixed charge, and the layer was put at the interface by hand. The potentials have no explicit long-range electrostatics. PET-MAD's energies favour large dipoles more than r²SCAN's do, so it probably exaggerates differences between layers. The slab's free faces can set its gap. The melt's height is fixed by an assumed volume for each oxide, which the added thickness mostly repeats.", "note": "This is one small glass. Its step scatters from glass to glass by 0.6 to 1.2 V, depending on the layer, so only the mean of many is a prediction. A state's shares are as the DFT code divides it among the atoms, and another division would give other shares.", "zero_of_the_shifts": "The blank only adds HfO₂ to HfO₂, which should shift nothing, yet its vacuum step lies 0.41 ± 0.05 V from that of the stack with no layer, for an unknown cause. So the zero of these shifts is unsure by about that much, and those from the blank were mostly more negative than the measured ones.", "threshold_shift_of_all_cells_V": {"mean": 0.024, "standard_error": 0.073, "cells": 128, "mean_from_the_stack_with_no_layer": 0.434}, "r2SCAN": {"vacuum_step_hafnia_less_silica_eV": -1.967, "slab_gap_eV": 4.182, "highest_filled_state_shares": {"O": 0.95, "Si": 0.02, "Hf": 0.01, "Al": 0.01, "Ta": 0.01}, "lowest_empty_state_shares": {"O": 0.34, "Si": 0.0, "Hf": 0.11, "Al": 0.01, "Ta": 0.53}, "threshold_shift_V": 0.173, "largest_force_left_eV_per_angstrom": 0.126, "dopants": {"Al": {"effective_coordination_number": 4.05, "oxygen_bond_angstrom": 1.77, "share_of_its_oxygens_on_Si": 0.36, "share_of_its_oxygens_on_Hf": 0.32}, "Ta": {"effective_coordination_number": 4.78, "oxygen_bond_angstrom": 1.93, "share_of_its_oxygens_on_Si": 0.34, "share_of_its_oxygens_on_Hf": 0.41}}, "Si_O_Si_bridges": 37, "oxygens_on_one_Si": 22, "O_O_bonds": 0}, "structure_from_the_learned_potentials": {"cell_angstrom": [10.5, 10.5, 31.0], "elements": "O O O O O O O O O O Si O O Si O Si O Si Si Si O O Si O Si Si O O O O O O O O O Si Si Si Si O O O O Si Si Si Si O O O O O O Si O Si Si Si O Si Si O O O Si O O O O O O O O O Hf O O Hf O O O O Hf Hf O Hf Hf O O O O O O O Hf Hf Hf O O O Hf O O O O Hf O O O O O Hf Hf O O O O Hf O O O Hf Hf O O Hf Hf O O O Hf O Hf O O Hf Hf O Hf O Hf O O O Al O O O O O Ta O O O O Ta Al O O O Ta O O Al Al Ta Ta O O O Al O O O Al O O Ta O O", "tags": "111111010110011001101100110001111110100000001100101011010100010101000000212212122222111121121111122112211112221212222211212122112222211111212211111111111111111111111111111111111111", "positions_angstrom": [[1.796, 5.24, 12.015], [0.078, 0.87, 13.674], [6.869, 8.975, 12.414], [1.536, 0.517, 10.129], [9.835, 4.851, 11.5], [0.136, 5.975, 13.819], [4.453, 9.65, 7.045], [8.288, 1.203, 12.818], [8.537, 1.467, 6.596], [8.336, 6.949, 10.985], [3.157, 4.573, 11.395], [7.376, 3.233, 5.283], [0.946, 4.693, 7.285], [1.074, 1.976, 14.343], [5.709, 0.207, 10.871], [6.876, 3.673, 9.206], [5.668, 2.308, 6.808], [4.536, 8.473, 16.409], [1.532, 2.118, 10.55], [7.638, 4.477, 6.324], [7.574, 4.602, 10.287], [6.979, 2.11, 9.66], [7.037, 1.801, 6.068], [3.736, 7.984, 9.104], [7.812, 1.939, 16.902], [0.049, 10.324, 9.78], [4.227, 7.091, 6.697], [0.634, 2.072, 6.876], [2.06, 8.692, 7.178], [7.704, 8.974, 14.995], [4.324, 4.769, 12.474], [3.551, 5.486, 10.094], [4.085, 9.432, 12.348], [9.809, 10.245, 11.225], [0.526, 9.905, 17.384], [10.15, 5.696, 7.309], [9.783, 1.018, 12.254], [1.544, 3.213, 7.614], [5.978, 0.838, 9.455], [6.539, 0.26, 5.691], [0.088, 8.867, 9.01], [5.784, 6.479, 8.674], [7.687, 3.846, 7.822], [4.573, 2.698, 7.934], [3.592, 2.251, 18.331], [4.59, 6.747, 9.783], [0.469, 8.68, 7.428], [9.09, 5.178, 6.183], [5.334, 7.165, 11.112], [5.279, 3.87, 8.849], [1.582, 8.915, 13.585], [10.352, 9.984, 6.653], [2.761, 2.953, 11.271], [5.66, 9.986, 12.287], [9.738, 0.863, 8.783], [0.423, 4.744, 12.692], [5.798, 6.813, 7.066], [8.879, 5.593, 10.348], [4.536, 1.378, 8.89], [9.944, 0.983, 7.183], [3.575, 8.362, 7.515], [3.764, 9.49, 15.36], [6.461, 5.6, 6.237], [0.138, 2.188, 11.433], [6.073, 9.755, 6.908], [3.397, 8.198, 17.5], [9.519, 5.755, 8.802], [6.605, 8.215, 6.756], [3.15, 3.108, 7.273], [6.627, 10.364, 8.324], [1.504, 2.949, 9.202], [10.481, 7.232, 6.911], [4.683, 1.384, 23.9], [9.736, 5.262, 22.005], [1.18, 8.105, 25.289], [1.178, 9.358, 23.706], [4.296, 2.253, 16.913], [6.429, 5.52, 24.189], [9.716, 5.231, 18.761], [1.183, 6.633, 23.901], [6.429, 4.145, 25.659], [8.177, 9.36, 23.706], [9.93, 5.522, 24.189], [4.682, 2.853, 25.291], [1.669, 7.512, 20.832], [1.338, 3.762, 21.765], [1.444, 8.021, 17.462], [2.899, 2.645, 21.608], [8.18, 6.636, 23.899], [8.128, 2.178, 20.298], [10.104, 2.79, 21.647], [1.183, 4.107, 23.709], [6.406, 8.015, 21.805], [7.488, 4.75, 19.828], [2.981, 6.195, 20.04], [1.136, 9.312, 21.585], [9.893, 1.279, 20.36], [2.932, 1.705, 25.717], [2.93, 4.146, 25.668], [5.843, 9.171, 17.052], [8.065, 3.824, 21.576], [9.925, 1.707, 25.716], [2.932, 6.957, 25.717], [6.459, 5.239, 22.052], [4.416, 7.621, 20.357], [6.304, 6.517, 20.356], [1.108, 1.892, 15.932], [6.43, 9.397, 25.664], [8.181, 1.388, 23.891], [4.68, 6.635, 23.898], [2.977, 10.095, 21.98], [9.928, 0.271, 24.19], [4.567, 3.762, 21.544], [6.429, 6.954, 25.716], [9.93, 6.956, 25.715], [4.686, 9.36, 23.704], [4.677, 4.108, 23.708], [2.93, 0.271, 24.189], [2.957, 5.262, 22.018], [6.238, 2.664, 21.61], [1.179, 1.383, 23.906], [4.83, 9.305, 21.489], [4.682, 8.104, 25.289], [9.947, 0.127, 22.099], [2.93, 9.398, 25.658], [8.18, 2.855, 25.285], [7.515, 0.423, 14.481], [6.551, 0.079, 21.925], [8.18, 4.112, 23.703], [6.435, 1.704, 25.714], [8.179, 8.105, 25.29], [9.929, 4.148, 25.66], [6.432, 0.268, 24.188], [6.22, 4.239, 17.34], [2.639, 3.595, 18.439], [10.16, 6.584, 20.48], [8.185, 9.021, 21.586], [0.601, 10.211, 19.863], [1.18, 2.856, 25.293], [8.565, 10.154, 19.861], [2.931, 5.518, 24.194], [9.925, 9.398, 25.662], [1.177, 4.939, 20.181], [5.652, 0.408, 13.638], [1.495, 7.231, 14.109], [4.71, 2.37, 19.603], [0.464, 4.661, 16.421], [0.006, 7.834, 18.839], [6.526, 6.335, 13.348], [5.282, 7.229, 15.639], [3.038, 10.026, 13.753], [5.306, 10.258, 19.808], [8.493, 8.827, 17.56], [2.526, 1.344, 13.785], [1.941, 6.122, 18.224], [7.294, 7.996, 16.54], [6.891, 7.306, 11.903], [0.271, 2.328, 18.655], [0.722, 7.337, 15.745], [2.631, 0.978, 18.363], [0.846, 4.292, 18.19], [6.739, 2.137, 15.619], [9.983, 8.094, 21.888], [10.098, 5.926, 15.588], [1.122, 1.084, 17.496], [7.774, 5.012, 17.913], [4.836, 5.864, 13.971], [8.476, 6.177, 16.267], [4.894, 4.394, 15.025], [6.941, 1.429, 18.201], [5.434, 3.23, 16.144], [8.678, 0.815, 16.164], [4.695, 5.094, 20.037], [0.669, 3.454, 13.693], [9.745, 9.417, 18.642], [3.124, 6.718, 14.102], [8.583, 3.318, 17.259], [6.318, 1.311, 20.01], [6.777, 6.701, 18.22], [8.244, 7.298, 20.359]]}, "structure_after_r2SCAN": {"cell_angstrom": [10.5, 10.5, 31.0], "elements": "O O O O O O O O O O Si O O Si O Si O Si Si Si O O Si O Si Si O O O O O O O O O Si Si Si Si O O O O Si Si Si Si O O O O O O Si O Si Si Si O Si Si O O O Si O O O O O O O O O Hf O O Hf O O O O Hf Hf O Hf Hf O O O O O O O Hf Hf Hf O O O Hf O O O O Hf O O O O O Hf Hf O O O O Hf O O O Hf Hf O O Hf Hf O O O Hf O Hf O O Hf Hf O Hf O Hf O O O Al O O O O O Ta O O O O Ta Al O O O Ta O O Al Al Ta Ta O O O Al O O O Al O O Ta O O", "tags": "111111010110011001101100110001111110100000001100101011010100010101000000212212122222111121121111122112211112221212222211212122112222211111212211111111111111111111111111111111111111", "positions_angstrom": [[1.849, 5.227, 11.858], [0.109, 0.977, 13.654], [6.862, 8.964, 12.344], [1.568, 0.498, 10.085], [9.851, 4.85, 11.444], [0.238, 6.116, 13.62], [4.453, 9.65, 7.045], [8.306, 1.234, 12.738], [8.537, 1.467, 6.596], [8.357, 6.962, 10.946], [3.211, 4.529, 11.304], [7.376, 3.233, 5.283], [0.946, 4.693, 7.285], [1.162, 2.073, 14.24], [5.707, 0.251, 10.894], [6.876, 3.673, 9.206], [5.668, 2.308, 6.808], [4.63, 8.495, 16.411], [1.582, 2.089, 10.521], [7.638, 4.477, 6.324], [7.568, 4.61, 10.288], [6.981, 2.109, 9.654], [7.037, 1.801, 6.068], [3.736, 7.984, 9.104], [7.941, 2.16, 16.67], [0.067, 10.326, 9.769], [4.227, 7.091, 6.697], [0.634, 2.072, 6.876], [2.06, 8.692, 7.178], [7.844, 9.087, 14.792], [4.375, 4.738, 12.388], [3.579, 5.459, 10.012], [4.067, 9.376, 12.297], [9.865, 10.244, 11.234], [0.729, 10.136, 17.102], [10.15, 5.696, 7.309], [9.828, 1.045, 12.224], [1.544, 3.213, 7.614], [5.978, 0.838, 9.455], [6.539, 0.26, 5.691], [0.088, 8.867, 9.01], [5.784, 6.479, 8.674], [7.687, 3.846, 7.822], [4.573, 2.698, 7.934], [3.795, 2.433, 18.158], [4.588, 6.74, 9.765], [0.469, 8.68, 7.428], [9.09, 5.178, 6.183], [5.326, 7.125, 11.12], [5.279, 3.87, 8.849], [1.686, 9.108, 13.444], [10.352, 9.984, 6.653], [2.839, 2.904, 11.219], [5.62, 9.925, 12.245], [9.738, 0.863, 8.783], [0.487, 4.807, 12.58], [5.798, 6.813, 7.066], [8.879, 5.593, 10.323], [4.536, 1.378, 8.89], [9.944, 0.983, 7.183], [3.575, 8.362, 7.515], [3.478, 9.362, 15.553], [6.461, 5.6, 6.237], [0.183, 2.189, 11.388], [6.073, 9.755, 6.908], [3.684, 8.101, 17.684], [9.519, 5.755, 8.802], [6.605, 8.215, 6.756], [3.15, 3.108, 7.273], [6.627, 10.364, 8.324], [1.504, 2.949, 9.202], [10.481, 7.232, 6.911], [4.961, 1.677, 23.619], [10.049, 5.537, 21.717], [1.459, 8.398, 25.008], [1.456, 9.652, 23.425], [4.522, 2.323, 16.758], [6.708, 5.813, 23.908], [9.928, 5.415, 18.501], [1.461, 6.926, 23.621], [6.707, 4.438, 25.378], [8.455, 9.654, 23.426], [10.208, 5.815, 23.908], [4.96, 3.146, 25.01], [1.946, 7.816, 20.408], [1.588, 4.116, 21.465], [1.698, 8.279, 17.154], [3.125, 2.966, 21.354], [8.458, 6.929, 23.618], [8.362, 2.391, 20.107], [10.38, 3.071, 21.353], [1.462, 4.4, 23.428], [6.715, 8.313, 21.568], [7.718, 4.964, 19.59], [3.278, 6.541, 19.562], [1.422, 9.572, 21.284], [10.14, 1.533, 20.1], [3.21, 1.999, 25.436], [3.208, 4.44, 25.387], [5.94, 9.338, 16.824], [8.334, 4.063, 21.322], [10.204, 2.0, 25.436], [3.21, 7.25, 25.436], [6.723, 5.525, 21.792], [4.709, 7.863, 20.21], [6.571, 6.792, 20.148], [1.298, 2.095, 15.821], [6.708, 9.69, 25.384], [8.459, 1.682, 23.61], [4.959, 6.928, 23.617], [3.246, 10.37, 21.708], [10.206, 0.564, 23.909], [4.786, 4.083, 21.262], [6.707, 7.247, 25.435], [10.208, 7.25, 25.434], [4.964, 9.653, 23.423], [4.956, 4.401, 23.427], [3.208, 0.564, 23.908], [3.225, 5.58, 21.723], [6.469, 2.97, 21.373], [1.458, 1.676, 23.625], [5.097, 9.563, 21.244], [4.96, 8.398, 25.008], [10.228, 0.382, 21.828], [3.209, 9.691, 25.377], [8.458, 3.148, 25.004], [7.513, 0.519, 14.389], [6.821, 0.375, 21.658], [8.458, 4.406, 23.422], [6.713, 1.997, 25.433], [8.458, 8.398, 25.009], [10.207, 4.441, 25.38], [6.711, 0.561, 23.908], [6.389, 4.458, 17.115], [2.859, 3.786, 18.168], [10.442, 6.846, 20.168], [8.487, 9.28, 21.318], [0.818, 10.428, 19.572], [1.458, 3.15, 25.012], [8.819, 10.391, 19.589], [3.209, 5.812, 23.913], [10.203, 9.691, 25.381], [1.477, 5.265, 19.847], [5.53, 0.277, 13.679], [1.569, 7.402, 13.868], [4.914, 2.63, 19.408], [0.586, 4.824, 16.129], [0.227, 8.042, 18.464], [6.598, 6.319, 13.302], [5.322, 7.327, 15.514], [3.189, 10.095, 13.779], [5.534, 10.523, 19.568], [8.632, 9.034, 17.345], [2.594, 1.374, 13.692], [2.068, 6.297, 17.785], [7.437, 8.164, 16.364], [6.916, 7.295, 11.852], [0.484, 2.54, 18.439], [0.852, 7.534, 15.514], [2.843, 1.157, 18.254], [1.074, 4.536, 17.88], [6.848, 2.362, 15.404], [10.288, 8.343, 21.588], [10.236, 6.135, 15.385], [1.349, 1.286, 17.369], [7.965, 5.196, 17.684], [4.851, 5.932, 13.823], [8.621, 6.382, 16.062], [4.765, 4.541, 14.978], [7.12, 1.698, 18.004], [5.544, 3.421, 15.993], [8.734, 0.959, 15.968], [4.938, 5.382, 19.719], [0.751, 3.536, 13.584], [9.951, 9.634, 18.348], [3.19, 6.869, 13.829], [8.758, 3.519, 16.989], [6.533, 1.583, 19.82], [6.965, 6.904, 18.008], [8.518, 7.555, 20.086]]}, "run_times": ["melt and quench of 2 cells with the learned potential PET-MAD, 64 runs (180 atoms): 3,320 to 6,117 s each on 4 vCPUs (AMD EPYC, Intel Xeon).", "r²SCAN relaxation, 128 runs (180 atoms): 128 to 906 s each on 16 vCPUs (AMD EPYC, Intel Xeon).", "HSE06 single point, 4 runs (180 atoms): 454 to 671 s each on 16 vCPUs (AMD EPYC)."]}